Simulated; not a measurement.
{"formula": "LiPr2(CN2)2F3", "space_group": "C2/c", "property": "phonon spectrum", "method": {"name": "harmonic phonons by finite displacements in r²SCAN", "program": "Our DFT code for the forces and phonopy 4.13 for the interpolation, with our own scripts for the force constants and sums", "known_error": "In our tests of r²SCAN on insulators without moments, the highest optical frequency at Γ, without any longitudinal shift, was typically 1.3% from the measured one (91 crystals) and the entropy at 298 K 1.2% (62), with nine in ten within about 6 and 4%, but one soft polar mode was 30% too low."}, "notes": ["The force constants are from frozen waves at 6 distinct wavevectors, on a superlattice that is at least 13 Å across.", "The LO–TO splitting is from Born charges and ε∞ found by perturbation theory in our DFT code with r²SCAN.", "The optical frequencies at Γ are without the shift of the longitudinal modes.", "The sums over the modes are given whether or not the crystal survives to each temperature, and leave out anharmonicity and thermal expansion.", "The sums also lack the part of the 4f electrons that are held in the core.", "An instability between the calculated wavevectors could be missed, as could a weak one to a uniform strain.", "The Debye temperature is that of a Debye spectrum with the same mean frequency, and can lie far from the usual one, which rests on the sound waves.", "The dispersion's lines are in the reciprocal axes of the conventional cell, and run from Γ up to the wave that doubles the primitive cell. A point with * is interpolated, which is least sure for the lowest branches, and can make a real mode imaginary. At ζ = 0 the longitudinal modes have their shift for that direction.", "Wavevectors q are in the reciprocal axes of the conventional cell.", "Our tests of these vibrations against measurement had no crystal with a partly filled 4f shell in the core.", "The remaining notes are on the crystal's structure and ground state.", "Pr is calculated as trivalent, with its 4f electrons held in the core, so their moment and levels are left out. Its PAW file is pslibrary's, regenerated with an added f projector that was set by agreement with VASP.", "Pr's filled 4f level can really lie above the anions' bands, and narrow the gap greatly.", "The gap in r²SCAN is usually too narrow, unless a real 4f level lies inside it."], "structure": {"cell": {"a": 11.631, "b": 6.591, "c": 8.531, "beta": 115.26}, "sites": [["Li", "4e", 0, 0.0947, 0.25], ["Pr", "8f", 0.2133, 0.4953, 0.3322], ["C", "8f", 0.0241, 0.2504, 0.9528], ["N", "8f", 0.086, 0.2017, 0.6331], ["N", "8f", 0.1364, 0.2997, 0.0362], ["F", "4e", 0, 0.3929, 0.25], ["F", "8f", 0.1862, 0.1227, 0.3654]], "relaxed_in": "r²SCAN", "starting_structure": "a calculated one from the Materials Project"}, "values": {"has_imaginary_modes": false, "highest_frequency_cm-1": 2197, "optical_frequencies_at_gamma_cm-1": [99, 110, 113, 128, 134, 135, 135, 142, 151, 155, 162, 164, 166, 181, 187, 196, 207, 210, 214, 221, 222, 229, 230, 238, 238, 240, 246, 250, 250, 260, 267, 270, 274, 282, 289, 292, 296, 300, 305, 306, 313, 316, 324, 337, 339, 339, 349, 363, 390, 392, 392, 435, 441, 646, 650, 653, 659, 676, 686, 687, 689, 1320, 1320, 1321, 1326, 2065, 2073, 2075, 2096], "highest_longitudinal_frequency_at_gamma_cm-1": 2197, "frequencies_at_zone_boundary_cm-1": {"q = (1, 0, 0)": [43, 61, 80, 97, 110, 111, 118, 120, 128, 145, 148, 150, 151, 161, 164, 172, 185, 188, 194, 195, 203, 208, 211, 217, 234, 236, 242, 246, 247, 257, 258, 261, 265, 268, 281, 287, 289, 292, 294, 296, 303, 318, 320, 323, 326, 328, 337, 342, 345, 347, 370, 374, 381, 390, 426, 453, 646, 650, 654, 660, 676, 684, 687, 691, 1320, 1322, 1323, 1325, 2057, 2062, 2075, 2195], "q = (1, 0, 1/2)": [57, 57, 95, 95, 116, 116, 125, 125, 134, 134, 140, 140, 159, 159, 172, 172, 187, 187, 194, 194, 207, 207, 222, 222, 237, 237, 245, 245, 247, 247, 257, 257, 264, 264, 270, 270, 290, 290, 300, 300, 315, 315, 319, 319, 332, 332, 338, 338, 350, 350, 357, 357, 395, 395, 439, 439, 650, 650, 656, 656, 679, 679, 690, 690, 1320, 1320, 1324, 1324, 2058, 2058, 2134, 2134], "q = (0, 0, 1/2)": [67, 67, 70, 70, 108, 108, 120, 120, 136, 136, 150, 150, 158, 158, 164, 164, 184, 184, 197, 197, 214, 214, 221, 221, 235, 235, 245, 245, 249, 249, 251, 251, 268, 268, 275, 275, 280, 280, 294, 294, 304, 304, 316, 316, 333, 333, 340, 340, 358, 358, 377, 377, 413, 413, 434, 434, 649, 649, 657, 657, 683, 683, 689, 689, 1320, 1320, 1324, 1324, 2067, 2067, 2113, 2113], "q = (1/2, 1/2, 0)": [71, 79, 79, 96, 99, 112, 116, 122, 128, 132, 139, 150, 152, 155, 175, 175, 181, 187, 193, 194, 197, 207, 215, 216, 230, 235, 237, 241, 241, 256, 260, 260, 267, 275, 275, 279, 281, 293, 293, 299, 305, 313, 321, 325, 330, 331, 335, 342, 354, 354, 366, 371, 392, 419, 434, 441, 644, 652, 656, 660, 679, 685, 686, 692, 1319, 1322, 1323, 1324, 2064, 2075, 2103, 2109], "q = (1/2, 1/2, 1/2)": [80, 85, 94, 95, 97, 100, 119, 126, 131, 132, 139, 141, 150, 164, 165, 170, 177, 189, 192, 196, 200, 210, 224, 226, 230, 230, 235, 241, 247, 249, 256, 262, 265, 270, 277, 281, 286, 289, 292, 300, 306, 311, 315, 317, 329, 335, 336, 340, 345, 361, 375, 384, 393, 398, 437, 445, 649, 651, 657, 658, 681, 681, 688, 693, 1320, 1320, 1322, 1325, 2063, 2071, 2089, 2116]}, "dispersion_cm-1": {"(ζ, 0, 0)": {"ζ = 0": [0, 0, 0, 99, 110, 113, 128, 134, 135, 135, 142, 151, 155, 162, 164, 167, 181, 187, 197, 207, 210, 214, 221, 222, 229, 230, 238, 240, 244, 250, 250, 260, 267, 270, 273, 282, 288, 289, 292, 296, 300, 305, 313, 316, 324, 335, 337, 339, 349, 350, 363, 392, 392, 427, 441, 445, 647, 650, 653, 659, 676, 686, 687, 689, 1320, 1320, 1321, 1326, 2065, 2073, 2096, 2196], "ζ = 1/2*": [41, 41, 93, 95, 105, 111, 112, 122, 130, 137, 143, 148, 156, 161, 165, 174, 183, 194, 197, 198, 201, 202, 216, 222, 232, 236, 241, 245, 247, 253, 256, 257, 266, 268, 278, 282, 286, 290, 291, 300, 308, 315, 317, 320, 327, 332, 332, 336, 343, 356, 369, 373, 393, 412, 435, 443, 646, 650, 654, 660, 676, 685, 688, 690, 1318, 1320, 1324, 1329, 2060, 2064, 2087, 2195], "ζ = 1": [43, 61, 80, 97, 110, 111, 118, 120, 128, 145, 148, 150, 151, 161, 164, 172, 185, 188, 194, 195, 203, 208, 211, 217, 234, 236, 242, 246, 247, 257, 258, 261, 265, 268, 281, 287, 289, 292, 294, 296, 303, 318, 320, 323, 326, 328, 337, 342, 345, 347, 370, 374, 381, 390, 426, 453, 646, 650, 654, 660, 676, 684, 687, 691, 1320, 1322, 1323, 1325, 2057, 2062, 2075, 2195]}, "(0, ζ, 0)": {"ζ = 0": [0, 0, 0, 99, 110, 113, 128, 134, 135, 136, 144, 155, 155, 162, 164, 166, 181, 187, 196, 207, 214, 221, 222, 229, 230, 235, 238, 238, 246, 250, 250, 252, 267, 268, 274, 280, 289, 289, 292, 296, 300, 305, 306, 316, 324, 336, 337, 339, 349, 363, 386, 390, 392, 422, 435, 441, 646, 650, 658, 659, 676, 687, 689, 694, 1320, 1320, 1321, 1326, 2065, 2073, 2075, 2103], "ζ = 1/2*": [61, 74, 88, 93, 103, 107, 113, 116, 135, 135, 143, 145, 155, 164, 166, 177, 177, 179, 187, 193, 198, 211, 218, 219, 228, 235, 238, 244, 244, 248, 254, 266, 268, 274, 276, 276, 285, 287, 293, 304, 306, 309, 324, 325, 330, 331, 335, 343, 343, 357, 378, 388, 391, 401, 431, 445, 645, 652, 657, 660, 679, 685, 686, 694, 1319, 1321, 1322, 1325, 2066, 2071, 2079, 2123], "ζ = 1": [43, 61, 80, 97, 110, 111, 118, 120, 128, 145, 148, 150, 151, 161, 164, 172, 185, 188, 194, 195, 203, 208, 211, 217, 234, 236, 242, 246, 247, 257, 258, 261, 265, 268, 281, 287, 289, 292, 294, 296, 303, 318, 320, 323, 326, 328, 337, 342, 345, 347, 370, 374, 381, 390, 426, 453, 646, 650, 654, 660, 676, 684, 687, 691, 1320, 1322, 1323, 1325, 2057, 2062, 2075, 2195]}, "(0, 0, ζ)": {"ζ = 0": [0, 0, 0, 99, 110, 113, 128, 135, 135, 142, 143, 151, 155, 162, 164, 179, 181, 187, 199, 207, 210, 221, 222, 227, 229, 230, 238, 240, 241, 250, 250, 257, 260, 267, 270, 282, 287, 289, 292, 296, 305, 305, 313, 316, 324, 337, 339, 339, 349, 363, 374, 392, 392, 416, 437, 441, 649, 650, 653, 659, 681, 686, 687, 689, 1320, 1320, 1321, 1326, 2065, 2073, 2096, 2124], "ζ = 1/4*": [36, 36, 59, 91, 98, 113, 129, 130, 133, 141, 147, 151, 155, 162, 162, 172, 181, 187, 197, 202, 211, 217, 219, 222, 237, 238, 240, 240, 246, 251, 251, 256, 257, 270, 272, 278, 280, 292, 292, 294, 302, 309, 313, 316, 327, 335, 339, 340, 352, 363, 374, 383, 403, 416, 435, 438, 649, 649, 654, 659, 681, 684, 688, 689, 1320, 1320, 1322, 1326, 2065, 2070, 2102, 2121], "ζ = 1/2": [67, 67, 70, 70, 108, 108, 120, 120, 136, 136, 150, 150, 158, 158, 164, 164, 184, 184, 197, 197, 214, 214, 221, 221, 235, 235, 245, 245, 249, 249, 251, 251, 268, 268, 275, 275, 280, 280, 294, 294, 304, 304, 316, 316, 333, 333, 340, 340, 358, 358, 377, 377, 413, 413, 434, 434, 649, 649, 657, 657, 683, 683, 689, 689, 1320, 1320, 1324, 1324, 2067, 2067, 2113, 2113]}}, "density_of_states": {"bin_width_cm-1": 200, "percent_of_modes": [28, 46, 4, 11, 0, 0, 6, 0, 0, 0, 6]}, "mean_frequency_cm-1": 452, "mean_frequency_by_element_cm-1": {"Li": 279, "Pr": 143, "C": 868, "N": 572, "F": 277}, "debye_temperature_of_the_mean_frequency_K": 866, "widest_gap_cm-1": 728, "branch_groups": [{"branches": 56, "range_cm-1": [0, 453], "kinetic_energy_percent": {"F": 32, "N": 29, "Pr": 21, "Li": 11}}, {"branches": 4, "range_cm-1": [644, 660], "kinetic_energy_percent": {"C": 67, "N": 33}}, {"branches": 4, "range_cm-1": [676, 694], "kinetic_energy_percent": {"C": 65, "N": 35}}, {"branches": 4, "range_cm-1": [1317, 1329], "kinetic_energy_percent": {"N": 100}}, {"branches": 4, "range_cm-1": [2057, 2197], "kinetic_energy_percent": {"C": 70, "N": 29}}], "zero_point_energy_meV_per_atom": 84.0, "vibrational_free_energy_meV_per_atom": {"50 K": 84, "100 K": 82, "200 K": 73, "298 K": 56, "600 K": -31, "1000 K": -199}, "vibrational_entropy_J_per_K_mol_atoms": {"50 K": 1.2, "100 K": 4.9, "200 K": 13.3, "298 K": 20.1, "600 K": 34.3, "1000 K": 45.9}, "isochoric_heat_capacity_J_per_K_mol_atoms": {"50 K": 2.8, "100 K": 8.5, "200 K": 15.5, "298 K": 18.5, "600 K": 21.9, "1000 K": 23.5}, "isochoric_specific_heat_at_298_K_J_per_g_K": 0.521, "mean_on_site_force_constant_N_per_m": {"Li": 36, "Pr": 212, "C": 882, "N": 499, "F": 95}, "rms_displacement_along_one_axis_at_298_K_Å": {"Li": 0.164, "Pr": 0.072, "C": 0.085, "N": 0.1, "F": 0.098}, "rms_displacement_along_one_axis_at_0_K_Å": {"Li": 0.103, "Pr": 0.032, "C": 0.056, "N": 0.063, "F": 0.061}, "rms_displacement_by_axis_at_298_K_Å": {"Li": {"a": 0.155, "b": 0.149, "c": 0.209}, "Pr": {"a": 0.072, "b": 0.071, "c": 0.073}, "C": {"a": 0.082, "b": 0.089, "c": 0.088}, "N": {"a": 0.092, "b": 0.109, "c": 0.107}, "F": {"a": 0.099, "b": 0.097, "c": 0.101}}}, "ground_state": {"method": "r²SCAN", "program": "our DFT code", "energy_above_hull_meV_per_atom": 0, "magnetic_order_without_4f_moments": "none"}, "notes_on_the_results": {"notes": ["The zone's boundary is listed only where a wave doubles the cell. The softest mode there has 52% of its kinetic energy on Pr, 22% on N and 17% on F. Li moves furthest."]}, "run_times": {"this_property": ["Our DFT code, r²SCAN single point (24 atoms, 48 k-points): 19 s on 4 vCPUs (AMD EPYC).", "Our DFT code, r²SCAN single point, 167 runs: from 6 s (24 atoms, 48 k-points) to 66 s (48 atoms, 24 k-points) on 16 vCPUs, summing to 51 min.", "Our DFT code, r²SCAN DFPT permittivity and Born charges with their ground state (24 atoms, 30 k-points, 240-point k-mesh for the field's response in a reduced basis): 5.2 min on 16 vCPUs (AMD EPYC).", "phonopy, phonon spectrum and thermal properties from given force constants (24 atoms): 39 s on 4 vCPUs (Intel Xeon).", "phonopy, phonon density of states from given force constants (24 atoms): 17 s on 4 vCPUs (Intel Xeon).", "phonopy, phonon dispersion from given force constants (24 atoms): 2 s on 4 vCPUs (Intel Xeon).", "Together these used 15 vCPU-hours."]}}